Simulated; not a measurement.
{"series": "recombinative desorption, as the crystal changes (reaction: C₂H₅* + H* → C₂H₆(g); face: (111)A-2×2; cover of the other sites: none; site: two bonded surface atoms)", "what_changes": "the crystal", "about": "These values are gathered from the members' own records, and the series may have further members that aren't given here. A pair of members is compared in the methods that have both. The methods disagree on it if two put it in opposite orders, each by more than any stated margin, and it's otherwise too close to tell if one is within that margin. Signs are counted likewise. A percentage is null where the mean size is within the margin. Agreement between methods doesn't show that they're right.", "quantities": [{"quantity": "the barrier from the lowest earlier minimum on the surface to the saddle, in eV", "methods_and_checks": ["Plane-wave PAW DFT on slabs in the DFT code, with no zero-point terms. A learned potential proposed the structures, r²SCAN+rVV10 converged them, and any other method is a single point on those. This sort of step missed our check against measurements. Against 6 measured barriers to the desorption of H₂ from Si, Ge and diamond, and of HCl and HBr from Ge, with zero-point terms added and the lowest of our mechanisms for each, r²SCAN+rVV10 was off by 0.33 eV on average (15% of their mean size), and too high in 4. On the same structures the error was 0.34 eV (15%) in HSE06-D3(BJ), 0.43 eV (19%) in rev-vdW-DF2, 0.49 eV (21%) in RPBE. Of 8 differences over 0.3 eV between those cases, r²SCAN+rVV10 had the right sign in 8, and was off by 0.63 eV (39%) on average. Most of the references rest on desorption peaks with an assumed prefactor, and are uncertain by about 15%. The largest misses, on diamond, are each for one mechanism. RPBE has no dispersion term, so can put a state that dispersion binds, as it does a large adsorbed molecule, far too high. The methods' agreement is therefore also counted without it."], "members": [{"member": "GaAs, at two bonded surface atoms (Ga–C₂H₅ and As–H)", "note": "Its own record lists a doubt.", "r²SCAN+rVV10": 1.42, "HSE06-D3(BJ)": 1.48, "rev-vdW-DF2": 1.29, "RPBE": 1.4, "ωB97M-V": 1.69}, {"member": "InP, at two bonded surface atoms (In–C₂H₅ and P–H)", "note": "Its own record lists a doubt.", "r²SCAN+rVV10": 1.61, "HSE06-D3(BJ)": 1.71, "rev-vdW-DF2": 1.54, "RPBE": 1.68, "ωB97M-V": 1.9}], "agreement": {"margin": 0.03, "all methods but RPBE": {"on_each_member's_sign": {"agree": 2, "disagree": 0}, "on_each_pair's_order": {"agree": 1, "disagree": 0}}, "all methods": {"on_each_member's_sign": {"agree": 2, "disagree": 0}, "on_each_pair's_order": {"agree": 1, "disagree": 0}}, "HSE06-D3(BJ) against r²SCAN+rVV10": {"on_each_member's_sign": {"agree": 2, "disagree": 0}, "on_each_pair's_order": {"agree": 1, "disagree": 0}, "mean_difference": 0.08, "mean_absolute_difference_as_percent_of_the_mean_size": 5.3, "mean_absolute_difference_in_changes_between_members_as_percent_of_their_mean_size": 21.1}, "rev-vdW-DF2 against r²SCAN+rVV10": {"on_each_member's_sign": {"agree": 2, "disagree": 0}, "on_each_pair's_order": {"agree": 1, "disagree": 0}, "mean_difference": -0.1, "mean_absolute_difference_as_percent_of_the_mean_size": 6.6, "mean_absolute_difference_in_changes_between_members_as_percent_of_their_mean_size": 31.6}, "ωB97M-V against r²SCAN+rVV10": {"on_each_member's_sign": {"agree": 2, "disagree": 0}, "on_each_pair's_order": {"agree": 1, "disagree": 0}, "mean_difference": 0.28, "mean_absolute_difference_as_percent_of_the_mean_size": 18.5, "mean_absolute_difference_in_changes_between_members_as_percent_of_their_mean_size": 10.5}, "RPBE against r²SCAN+rVV10": {"on_each_member's_sign": {"agree": 2, "disagree": 0}, "on_each_pair's_order": {"agree": 1, "disagree": 0}, "mean_difference": 0.025, "mean_absolute_difference_as_percent_of_the_mean_size": 3.0, "mean_absolute_difference_in_changes_between_members_as_percent_of_their_mean_size": 47.4}}}, {"quantity": "the largest rise on the whole way from the reactants to the products, any desorption included, in eV", "methods_and_checks": ["Plane-wave PAW DFT on slabs in the DFT code, with no zero-point terms. A learned potential proposed the structures, r²SCAN+rVV10 converged them, and any other method is a single point on those. This sort of step missed our check against measurements. Against 6 measured barriers to the desorption of H₂ from Si, Ge and diamond, and of HCl and HBr from Ge, with zero-point terms added and the lowest of our mechanisms for each, r²SCAN+rVV10 was off by 0.33 eV on average (15% of their mean size), and too high in 4. On the same structures the error was 0.34 eV (15%) in HSE06-D3(BJ), 0.43 eV (19%) in rev-vdW-DF2, 0.49 eV (21%) in RPBE. Of 8 differences over 0.3 eV between those cases, r²SCAN+rVV10 had the right sign in 8, and was off by 0.63 eV (39%) on average. Most of the references rest on desorption peaks with an assumed prefactor, and are uncertain by about 15%. The largest misses, on diamond, are each for one mechanism. RPBE has no dispersion term, so can put a state that dispersion binds, as it does a large adsorbed molecule, far too high. The methods' agreement is therefore also counted without it."], "members": [{"member": "GaAs, at two bonded surface atoms (Ga–C₂H₅ and As–H)", "note": "Its own record lists a doubt.", "r²SCAN+rVV10": 1.42, "HSE06-D3(BJ)": 1.48, "rev-vdW-DF2": 1.29, "RPBE": 1.4, "ωB97M-V": 1.69}, {"member": "InP, at two bonded surface atoms (In–C₂H₅ and P–H)", "note": "Its own record lists a doubt.", "r²SCAN+rVV10": 1.61, "HSE06-D3(BJ)": 1.71, "rev-vdW-DF2": 1.54, "RPBE": 1.68, "ωB97M-V": 1.9}], "agreement": {"margin": 0.03, "all methods but RPBE": {"on_each_member's_sign": {"agree": 2, "disagree": 0}, "on_each_pair's_order": {"agree": 1, "disagree": 0}}, "all methods": {"on_each_member's_sign": {"agree": 2, "disagree": 0}, "on_each_pair's_order": {"agree": 1, "disagree": 0}}, "HSE06-D3(BJ) against r²SCAN+rVV10": {"on_each_member's_sign": {"agree": 2, "disagree": 0}, "on_each_pair's_order": {"agree": 1, "disagree": 0}, "mean_difference": 0.08, "mean_absolute_difference_as_percent_of_the_mean_size": 5.3, "mean_absolute_difference_in_changes_between_members_as_percent_of_their_mean_size": 21.1}, "rev-vdW-DF2 against r²SCAN+rVV10": {"on_each_member's_sign": {"agree": 2, "disagree": 0}, "on_each_pair's_order": {"agree": 1, "disagree": 0}, "mean_difference": -0.1, "mean_absolute_difference_as_percent_of_the_mean_size": 6.6, "mean_absolute_difference_in_changes_between_members_as_percent_of_their_mean_size": 31.6}, "ωB97M-V against r²SCAN+rVV10": {"on_each_member's_sign": {"agree": 2, "disagree": 0}, "on_each_pair's_order": {"agree": 1, "disagree": 0}, "mean_difference": 0.28, "mean_absolute_difference_as_percent_of_the_mean_size": 18.5, "mean_absolute_difference_in_changes_between_members_as_percent_of_their_mean_size": 10.5}, "RPBE against r²SCAN+rVV10": {"on_each_member's_sign": {"agree": 2, "disagree": 0}, "on_each_pair's_order": {"agree": 1, "disagree": 0}, "mean_difference": 0.025, "mean_absolute_difference_as_percent_of_the_mean_size": 3.0, "mean_absolute_difference_in_changes_between_members_as_percent_of_their_mean_size": 47.4}}}, {"quantity": "the reaction energy, in eV", "methods_and_checks": ["Plane-wave PAW DFT on slabs in the DFT code, with no zero-point terms. A learned potential proposed the structures, r²SCAN+rVV10 converged them, and any other method is a single point on those. This sort of step missed our check against measurements. Against 6 measured barriers to the desorption of H₂ from Si, Ge and diamond, and of HCl and HBr from Ge, with zero-point terms added and the lowest of our mechanisms for each, r²SCAN+rVV10 was off by 0.33 eV on average (15% of their mean size), and too high in 4. On the same structures the error was 0.34 eV (15%) in HSE06-D3(BJ), 0.43 eV (19%) in rev-vdW-DF2, 0.49 eV (21%) in RPBE. Of 8 differences over 0.3 eV between those cases, r²SCAN+rVV10 had the right sign in 8, and was off by 0.63 eV (39%) on average. Most of the references rest on desorption peaks with an assumed prefactor, and are uncertain by about 15%. The largest misses, on diamond, are each for one mechanism. RPBE has no dispersion term, so can put a state that dispersion binds, as it does a large adsorbed molecule, far too high. The methods' agreement is therefore also counted without it."], "members": [{"member": "GaAs, at two bonded surface atoms (Ga–C₂H₅ and As–H)", "note": "Its own record lists a doubt.", "r²SCAN+rVV10": -0.39, "HSE06-D3(BJ)": -0.36, "rev-vdW-DF2": -0.59, "RPBE": -1.02, "ωB97M-V": -0.38}, {"member": "InP, at two bonded surface atoms (In–C₂H₅ and P–H)", "note": "Its own record lists a doubt.", "r²SCAN+rVV10": -0.28, "HSE06-D3(BJ)": -0.23, "rev-vdW-DF2": -0.4, "RPBE": -0.76, "ωB97M-V": -0.24}], "agreement": {"margin": 0.03, "all methods but RPBE": {"on_each_member's_sign": {"agree": 2, "disagree": 0}, "on_each_pair's_order": {"agree": 1, "disagree": 0}}, "all methods": {"on_each_member's_sign": {"agree": 2, "disagree": 0}, "on_each_pair's_order": {"agree": 1, "disagree": 0}}, "HSE06-D3(BJ) against r²SCAN+rVV10": {"on_each_member's_sign": {"agree": 2, "disagree": 0}, "on_each_pair's_order": {"agree": 1, "disagree": 0}, "mean_difference": 0.04, "mean_absolute_difference_as_percent_of_the_mean_size": 11.9, "mean_absolute_difference_in_changes_between_members_as_percent_of_their_mean_size": 18.2}, "rev-vdW-DF2 against r²SCAN+rVV10": {"on_each_member's_sign": {"agree": 2, "disagree": 0}, "on_each_pair's_order": {"agree": 1, "disagree": 0}, "mean_difference": -0.16, "mean_absolute_difference_as_percent_of_the_mean_size": 47.8, "mean_absolute_difference_in_changes_between_members_as_percent_of_their_mean_size": 72.7}, "ωB97M-V against r²SCAN+rVV10": {"on_each_member's_sign": {"agree": 2, "disagree": 0}, "on_each_pair's_order": {"agree": 1, "disagree": 0}, "mean_difference": 0.025, "mean_absolute_difference_as_percent_of_the_mean_size": 7.5, "mean_absolute_difference_in_changes_between_members_as_percent_of_their_mean_size": 27.3}, "RPBE against r²SCAN+rVV10": {"on_each_member's_sign": {"agree": 2, "disagree": 0}, "on_each_pair's_order": {"agree": 1, "disagree": 0}, "mean_difference": -0.555, "mean_absolute_difference_as_percent_of_the_mean_size": 165.7, "mean_absolute_difference_in_changes_between_members_as_percent_of_their_mean_size": 136.4}}}]}